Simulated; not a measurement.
{"formula": "Gd3Ni2Hg2", "space_group": "Cmmm", "property": "relaxed structure and formation energy", "method": {"name": "r²SCAN", "program": "our DFT code", "known_error": "On alloys and other crystals with few anions or none in our tests, it missed measured formation enthalpies by 0.05 eV per atom and volumes by 1.5% on average. Its competing phases and elements may have used any of our builds. Put on one zero, their energies agreed within 0.13 meV per atom in nine of ten, but about one magnetic run in fifty ended in another state."}, "notes": ["A learned potential took the relaxation's first steps, and DFT finished it. No distortion of lower symmetry was looked for, except any that an order of spins or orbitals brings, so the crystal may be unstable against one.", "The values with spin–orbit coupling rest on a further run, with no atom moved and the spins started along c. All the others leave it out. In our tests on six compounds, our DFT code and VASP differed by 0.01 eV per atom on average in the coupling's effect on the formation energy.", "The hull is built from a list of measured and predicted phases of these elements, in the same method. Most of those were relaxed by a learned potential and then loosely by DFT, which in a few left the potential's cell as it was.", "In our tests the cohesive energies of 22 transition metals missed by 0.4 eV per atom on average, and a compound carries its elements' errors in proportion.", "The states at the Fermi level are averaged over about 0.1 eV.", "A label such as Gd1 counts that element's sites, in the structure's order.", "Our list of phases has no other structure of this formula, so none was compared.", "r²SCAN can choose the wrong magnetic order in a metal."], "caution": "Some of these results are doubtful; see the notes after them.", "values": {"formation_energy_eV_per_atom": -0.459, "energy_above_hull_meV_per_atom": 12, "cohesive_energy_eV_per_atom": 3.64, "band_gap_eV": 0.0, "states_at_fermi_level_per_eV_per_atom": 0.62, "unenhanced_sommerfeld_coefficient_mJ_per_K2_per_mol_of_atoms": 1.47, "density_g_per_cm3": 10.64, "volume_Å3_per_atom": 22.07, "magnetic_order": "antiferromagnetic", "kind_of_order_is_decided_in_this_method": false, "net_moment_μB_per_formula_unit": 0.0, "formation_energy_with_spin_orbit_eV_per_atom": -0.497, "band_gap_with_spin_orbit_eV": 0.0, "states_at_fermi_level_with_spin_orbit_per_eV_per_atom": 0.63, "dimensions_of_bonding": 3, "is_polar": false, "nearest_neighbours_Å": {"Ni–Ni": 2.35, "Gd–Ni": 2.83, "Ni–Hg": 2.86, "Gd–Hg": 3.26}, "neighbours": {"Gd1": "8 Hg at 3.28 Å and 6 Gd (2 at 3.71, 2 at 3.80 and 2 at 3.82 Å)", "Gd2": "6 Ni (4 at 2.83 and 2 at 3.00 Å), 4 Hg at 3.26 Å and 7 Gd at 3.71 to 3.83 Å", "Ni": "2 Ni at 2.35 Å (108° apart), 6 Gd (4 at 2.83 and 2 at 3.00 Å) and 1 Hg at 2.86 Å", "Hg": "1 Ni at 2.86 Å and 8 Gd (4 at 3.26 and 4 at 3.28 Å)"}, "shortest_distances_of_other_pairs_Å": {"Hg–Hg": 3.71}, "lowest_mixture_of_other_formulas": [{"formula": "Gd2Ni2Hg", "space_group": "Cmmm", "share_of_atoms": 0.714, "formation_energy_eV_per_atom": -0.441, "structure_is_by_analogy": true}, {"formula": "GdHg", "space_group": "Pm-3m", "share_of_atoms": 0.286, "formation_energy_eV_per_atom": -0.548, "structure_is_from": "the Materials Project"}], "energy_above_that_mixture_meV_per_atom": 12}, "structure": {"cell": {"a": 3.801, "b": 21.911, "c": 3.711}, "sites": [["Gd", "2a", 0, 0, 0], ["Gd", "4i", 0, 0.1742, 0], ["Ni", "4j", 0, 0.2816, 0.5], ["Hg", "4j", 0, 0.4123, 0.5]], "relaxed_in": "r²SCAN", "before_relaxation": {"source": "a guess, made by putting other elements into another crystal's structure, and relaxing or resizing it with learned potentials", "space_group": "Cmmm", "cell": {"a": 3.829, "b": 21.704, "c": 3.712}, "sites": [["Gd", "2a", 0, 0, 0], ["Gd", "4i", 0, 0.1736, 0], ["Ni", "4j", 0, 0.2814, 0.5], ["Hg", "4j", 0, 0.4133, 0.5]]}}, "notes_on_the_results": {"notes": ["The formation energy is relative to ferromagnetic hcp Gd, ferromagnetic fcc Ni and solid Hg.", "The relaxed crystal is itself among the listed phases, one built by analogy with a form of Tm₃Ni₂Hg₂.", "The magnetic order is undecided, since the lowest states are too close to rank with confidence."]}, "run_times": {"relaxation_and_ground_state": ["The learned potential PET-OMat, first guess at the structure, which DFT may not use (7 atoms): 8 s on 4 vCPUs (AMD EPYC).", "Our DFT code, r²SCAN single point, 7 runs (7 atoms, spin-polarised): from 8 s (60 k-points) to 18 s (280 k-points, light settings) on 4 vCPUs (AMD EPYC), summing to 95 s.", "Our DFT code, r²SCAN single point, 13 runs (spin-polarised): from 8 s (14 atoms, 140 k-points, light settings) to 26 s (7 atoms, 640 k-points) on 16 vCPUs, summing to 3.8 min.", "Our DFT code, r²SCAN relaxation, 3 runs (spin-polarised): from 11 s (7 atoms, 240 k-points, 5 steps) to 32 s (14 atoms, 320 k-points, 4 steps) on 16 vCPUs (AMD EPYC), summing to 59 s.", "Our DFT code, r²SCAN single point with band energies (14 atoms, 320 k-points, bands at 168 k-points, spin-polarised): 43 s on 16 vCPUs (AMD EPYC).", "Our DFT code, r²SCAN single point with density of states (14 atoms, 70 k-points, 560-point k-mesh for the density of states, spin-polarised): 21 s on 16 vCPUs (AMD EPYC).", "Our DFT code, r²SCAN+SOC single point with density of states (14 atoms, 70 k-points, 560-point k-mesh for the density of states): 84 s on 16 vCPUs (AMD EPYC).", "Together these used 2.1 vCPU-hours."]}}